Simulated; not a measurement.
{"formula": "Y2Co2SnC", "space_group": "Immm", "property": "Mössbauer parameters", "of": {"nucleus": "119Sn"}, "method": {"name": "r²SCAN", "program": "dft", "known_error": "In our tests its isomer shifts missed 27 measured ones by 0.12 mm/s on average, and its splittings were typically a quarter off, and too large for tin(II)."}, "notes": ["The parameters are for atoms at rest. Velocities are for the γ ray of 23.87 keV. The splitting has the sign of eQVzz, for the excited level's tabulated quadrupole moment Q of −132 mb (Stone, IAEA, INDC(NDS)-0833, 2021).", "The isomer shift is against CaSnO₃ or SnO₂, from the density at the nucleus by a straight line that is fitted to the measured shifts of 27 sites. How well it ranks similar crystals hasn't been tested.", "Spin–orbit coupling is left out, which can move the gradients at and beside Sn. In our tests it moved some heavy elements' by next to nothing, and Bi's in Bi₂Se₃ by over half.", "The remaining notes are on the crystal's structure and ground state.", "r²SCAN puts the magnetic metals Cr, Fe and Co too low in energy beside many of their compounds, so one that has been made can seem unstable, most of all where that element is among its competing phases."], "structure": {"cell": {"a": 4.136, "b": 6.23, "c": 8.435}, "sites": [["Y", "4i", 0, 0, 0.3065], ["Co", "4g", 0, 0.224, 0], ["Sn", "2b", 0, 0.5, 0.5], ["C", "2d", 0.5, 0, 0.5]], "relaxed_in": "r²SCAN", "starting_structure": "a calculated one, made by putting other elements into a structure from the Materials Project or the Crystallography Open Database and relaxing it with the learned potential PET-OMat"}, "values": {"sites": {"Sn": {"isomer_shift_mm_per_s": 1.58, "quadrupole_splitting_mm_per_s": 1.71, "Vzz_1e21_V_per_m2": -20.0, "asymmetry": 0.45, "Vzz_axis": "along a"}}}, "ground_state": {"method": "r²SCAN", "program": "dft", "energy_above_hull_meV_per_atom": 120, "magnetic_order": "none"}, "notes_on_the_results": {"notes": ["By Löwdin's projections, Sn's valence shell holds 1.35 s and 3.28 p electrons, of which the p orbital along the axis of Vzz holds 1.15 electrons, and the two across it 1.06 each on average. These counts move charge from anions to cations, so they compare only between sites with like neighbours, and to about 0.03 electron. In our tests an imbalance of under 0.2 electron followed the gradient poorly. In a few test crystals an s electron was worth about +3.6 mm/s of shift, and a p electron −0.4."]}, "run_times": {"this_property": ["r²SCAN single point with electric field gradients (6 atoms, 3,600 k-points): 25 s on 16 vCPUs (Intel Xeon).", "r²SCAN single point with electric field gradients (6 atoms, 1,728 k-points): 47 s on 4 vCPUs (Intel Xeon).", "r²SCAN single point (6 atoms, 768 k-points): 33 s on 4 vCPUs (Intel Xeon).", "Together these used 12 vCPU-minutes."]}}